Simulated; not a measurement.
{"formula": "BaMgGeSe4", "space_group": "P2_1/m", "property": "electric field gradients and quadrupole couplings", "method": {"name": "r²SCAN+rVV10", "program": "dft", "known_error": "In our tests on 74 crystals, 83 quadrupole couplings of various elements lay typically 10% from the measured ones, and within 25% four times in five, though small ones can be far off."}, "notes": ["The gradients are for atoms at rest. Vzz is the tensor's principal value of largest size. A coupling is the size of eQVzz/h, for the isotope's tabulated quadrupole moment Q (Stone, IAEA, INDC(NDS)-0833, 2021). A site's number counts its element's sites in the structure's order.", "The remaining notes are on the crystal's structure and ground state.", "The gap in r²SCAN+rVV10 is typically 20 to 30% too narrow, by our tests."], "structure": {"cell": {"a": 6.471, "b": 7.21, "c": 8.541, "beta": 105.18}, "sites": [["Ba", "2e", 0.227, 0.25, 0.0678], ["Mg", "2e", 0.2805, 0.25, 0.6219], ["Ge", "2e", 0.7981, 0.25, 0.6743], ["Se", "2e", 0.529, 0.25, 0.4316], ["Se", "2e", 0.6245, 0.25, 0.8869], ["Se", "4f", 0.039, -0.0003, 0.7205]], "relaxed_in": "r²SCAN+rVV10", "starting_structure": "a calculated one from the Alexandria database"}, "values": {"sites": {"Ba": {"Vzz_1e21_V_per_m2": -5.49, "asymmetry": 0.74, "isotope": "137Ba", "quadrupole_coupling_size_MHz": 31.3, "highest_NQR_line_MHz": 17.0}, "Mg": {"Vzz_1e21_V_per_m2": -2.0, "asymmetry": 0.22, "Vzz_axis": "towards a neighbouring Se", "isotope": "25Mg", "quadrupole_coupling_size_MHz": 9.64, "highest_NQR_line_MHz": 2.87}, "Ge": {"Vzz_1e21_V_per_m2": 3.83, "asymmetry": 0.21, "isotope": "73Ge", "quadrupole_coupling_size_MHz": 18.2, "highest_NQR_line_MHz": 3.02}, "Se1": {"Vzz_1e21_V_per_m2": 35.1, "asymmetry": 0.48}, "Se2": {"Vzz_1e21_V_per_m2": 27.2, "asymmetry": 0.19}, "Se3": {"Vzz_1e21_V_per_m2": 31.6, "asymmetry": 0.26}}}, "ground_state": {"method": "r²SCAN+rVV10", "program": "dft", "energy_above_hull_meV_per_atom": 94, "magnetic_order": "none"}, "run_times": {"this_property": ["r²SCAN+rVV10 single point with electric field gradients (14 atoms, 120 k-points): 15 s on 16 vCPUs (AMD EPYC)."]}}